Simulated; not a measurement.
{"material": "amorphous SiO₂/largely crystalline HfO₂ with an oxide layer of 75% Sc and 25% Sm", "family": "dipole layers between amorphous silica and largely crystalline hafnia", "design": {"dopant": "Sm", "codopant": "Sc", "share": 75}, "added_cations_1e14_per_cm2": {"Sc": 5.44, "Sm": 1.81}, "method": "Learned potentials made this structure. NEP89 quenched the two films, and PET-MAD relaxed them, and then, with every mass set to 25 u, melted the middle of the stack at 5000 K, held it at 3200 K for 4.5 ps, cooled it to 1400 K in 9 ps and then to 100 K, and relaxed it. r²SCAN in our DFT code at 500 eV (PAW, Γ point, dipole correction) then relaxed it for up to 12 steps, towards 0.12 eV/Å. Atoms tagged 0 stayed where the potentials put them, and those tagged 2 moved as one body. The undoped stacks' and crystalline oxides' values were calculated beforehand in our DFT code, with the same PAW files. A threshold shift is the vacuum step of a blank, which is the same stack with a layer of HfO₂, less this stack's. The learned potential is poor for open 4f shells, so it melted Y in place of Sm, and only the DFT relaxation tells the two apart. There Sm is trivalent, with its 4f electrons held in the core, so their levels are left out of the gap.", "check_against_measurements": "This method missed its check: for six elements, differences between mean shifts were 0.32 V off, where 0.25 was allowed and predicting no change gives 0.44. That supports a large change's direction, and not its size. The other quantities are unchecked. Measured with Sc alone, in other stacks: −0.05 V for a whole film of its oxide, with fixed charge taken out (Adachi et al., ECS Transactions 11(4), 157, 2007). No measured shift was compared for Sm.", "limits": "There is no silicon channel, gate metal or fixed charge, and the layer was put at the interface by hand. The potentials have no explicit long-range electrostatics. PET-MAD's energies favour large dipoles more than r²SCAN's do, so it probably exaggerates differences between layers. The slab's free faces can set its gap. The melt's height is fixed by an assumed volume for each oxide, which the added thickness mostly repeats.", "note": "This is one small glass. Its step scatters from glass to glass by 0.6 to 1.2 V, depending on the layer, so only the mean of many is a prediction. A state's shares are as our DFT code divides it among the atoms, and another division would give other shares.", "caution": "Some of these results are doubtful; see the notes after them.", "zero_of_the_shifts": "The blank only adds HfO₂ to HfO₂, which should shift nothing, yet its vacuum step lies 0.26 ± 0.05 V from that of the stack with no layer, for an unknown cause. So the zero of these shifts is unsure by about that much, and those from the blank were mostly more negative than the measured ones. This layer's mean shift is negative from the blank and positive from the stack with no layer, so the calculation doesn't show which way it moves a threshold.", "threshold_shift_of_all_cells_V": {"mean": -0.193, "standard_error": 0.064, "cells": 128, "mean_from_the_stack_with_no_layer": 0.072}, "r2SCAN": {"vacuum_step_hafnia_less_silica_eV": -2.604, "slab_gap_eV": 3.552, "highest_filled_state_shares": {"O": 0.95, "Si": 0.03, "Hf": 0.0, "Sc": 0.01, "Sm": 0.0}, "lowest_empty_state_shares": {"O": 0.39, "Si": 0.0, "Hf": 0.61, "Sc": 0.0, "Sm": 0.0}, "threshold_shift_V": 0.743, "largest_force_left_eV_per_angstrom": 0.069, "dopants": {"Sc": {"effective_coordination_number": 4.71, "oxygen_bond_angstrom": 2.06, "share_of_its_oxygens_on_Si": 0.44, "share_of_its_oxygens_on_Hf": 0.52}, "Sm": {"effective_coordination_number": 4.84, "oxygen_bond_angstrom": 2.302, "share_of_its_oxygens_on_Si": 0.6, "share_of_its_oxygens_on_Hf": 0.3}}, "Si_O_Si_bridges": 41, "oxygens_on_one_Si": 14, "O_O_bonds": 0}, "structure_from_the_learned_potentials": {"cell_angstrom": [10.5, 10.5, 29.0], "elements": "O O O O Si O Si O O O O O Si O O Si Si Si O Si Si O O O Si O Si O O Si O O O Si O O O O O Si Si O O Si O O O O O Si Si O O O O O O Si Si O Si O O O Si Si O O Si O O Si O Hf Hf O O O O O O O O O O O O Hf O O Hf Hf O O O Hf Hf O O Hf O Hf Hf O Hf Hf Hf Hf O O Hf O Hf O O O O O O O O O O Hf O O O O Hf Hf Hf Hf O O O O Hf O Hf O O Hf O O O Sc O O O O Sc O O Sm O Sc Sc Sc O O O Sc O Sm", "tags": "01001111001000010100011011110001001000001110110010001011111100011010110121211222221112211222122211121112112111222212111121112122211212222221211111111111111111111111", "positions_angstrom": [[7.958, 3.794, 7.696], [6.268, 8.859, 10.121], [5.118, 6.359, 5.396], [9.864, 5.05, 6.145], [2.927, 9.664, 9.684], [0.822, 2.854, 9.834], [2.137, 2.988, 15.782], [9.324, 9.372, 14.137], [9.252, 0.925, 7.847], [0.346, 1.408, 5.714], [4.741, 5.737, 10.432], [6.62, 9.999, 7.71], [1.799, 3.466, 8.658], [5.679, 4.941, 7.484], [5.818, 0.955, 5.537], [2.996, 9.066, 12.776], [1.825, 1.175, 6.392], [6.75, 10.177, 10.985], [1.164, 7.209, 6.603], [4.845, 2.131, 6.087], [5.746, 4.946, 5.852], [6.378, 3.687, 9.782], [6.971, 5.129, 11.935], [1.703, 10.051, 6.397], [3.431, 4.794, 10.77], [5.578, 0.534, 11.652], [8.347, 5.999, 11.639], [2.196, 5.365, 11.536], [5.318, 7.782, 7.725], [0.31, 5.913, 7.177], [3.46, 8.271, 6.051], [1.233, 2.354, 14.601], [8.858, 8.914, 8.876], [5.643, 9.071, 8.659], [3.182, 8.912, 11.113], [2.117, 8.838, 8.476], [7.311, 4.863, 5.387], [4.976, 3.59, 5.335], [1.847, 2.175, 7.68], [2.095, 8.552, 6.877], [9.408, 7.488, 9.487], [1.635, 8.284, 13.12], [7.664, 0.564, 9.969], [9.296, 1.217, 6.218], [4.315, 8.503, 13.601], [3.151, 3.899, 9.437], [4.357, 10.012, 8.977], [9.771, 6.56, 8.202], [9.626, 5.054, 11.728], [6.4, 3.652, 8.168], [5.002, 7.804, 6.125], [8.697, 2.614, 5.642], [8.135, 6.711, 10.204], [8.28, 0.032, 5.668], [10.231, 0.329, 10.116], [3.562, 3.332, 15.061], [4.508, 3.776, 11.734], [8.967, 0.022, 9.161], [8.146, 8.63, 13.302], [5.332, 6.136, 14.121], [6.719, 10.214, 6.072], [3.318, 1.574, 5.814], [5.481, 2.404, 7.598], [0.791, 1.658, 12.112], [0.886, 1.363, 10.532], [8.514, 4.124, 6.199], [2.273, 0.609, 10.084], [6.064, 8.851, 5.448], [5.808, 4.617, 10.964], [7.763, 9.574, 12.083], [1.253, 4.799, 7.909], [5.399, 7.69, 14.52], [6.291, 2.38, 21.841], [8.624, 9.348, 19.562], [7.755, 2.377, 23.233], [0.311, 0.155, 16.031], [10.135, 4.151, 20.065], [1.037, 5.88, 21.844], [1.038, 9.384, 21.841], [1.04, 2.383, 21.85], [9.013, 9.393, 21.643], [3.802, 7.634, 23.6], [7.495, 7.676, 19.787], [9.98, 9.507, 18.098], [10.241, 7.621, 16.274], [6.608, 4.125, 23.663], [3.765, 9.394, 21.644], [0.939, 0.636, 17.958], [5.264, 2.323, 18.032], [3.8, 4.132, 23.61], [5.178, 7.628, 22.134], [7.76, 5.877, 23.232], [1.346, 4.326, 16.387], [1.363, 7.632, 23.653], [9.016, 2.381, 21.651], [5.172, 0.63, 22.133], [6.158, 4.284, 18.039], [4.958, 0.626, 20.039], [0.615, 5.547, 13.923], [10.422, 0.633, 22.135], [2.46, 0.833, 19.432], [5.962, 7.656, 17.992], [3.605, 9.579, 19.498], [6.613, 7.628, 23.659], [3.599, 5.705, 19.538], [6.337, 0.546, 17.895], [7.76, 9.381, 23.23], [3.81, 2.334, 19.494], [7.679, 0.76, 19.357], [4.916, 9.601, 18.0], [2.51, 5.88, 23.23], [6.287, 9.379, 21.844], [2.508, 2.381, 23.238], [9.048, 4.132, 23.607], [2.536, 3.9, 19.443], [1.356, 0.63, 23.662], [9.2, 1.703, 13.834], [4.748, 5.742, 17.92], [2.022, 9.119, 18.308], [6.884, 8.4, 14.295], [9.047, 0.629, 23.608], [10.072, 7.622, 19.907], [5.011, 4.127, 19.985], [8.643, 5.887, 19.479], [6.605, 0.63, 23.659], [1.948, 6.288, 18.648], [3.798, 0.633, 23.606], [1.359, 4.134, 23.665], [10.425, 7.633, 22.131], [9.062, 2.352, 19.596], [0.59, 7.664, 18.108], [10.424, 4.129, 22.139], [7.265, 6.044, 17.938], [9.015, 5.883, 21.647], [9.052, 7.634, 23.6], [3.767, 5.878, 21.647], [2.509, 9.384, 23.228], [3.765, 2.385, 21.652], [5.172, 4.126, 22.138], [9.982, 5.738, 17.975], [6.289, 5.876, 21.848], [7.803, 2.512, 14.978], [4.57, 7.645, 19.781], [7.728, 3.91, 19.266], [7.451, 9.165, 17.682], [0.881, 4.269, 18.378], [10.195, 0.622, 20.02], [10.339, 2.389, 18.078], [6.536, 3.896, 16.153], [2.832, 0.133, 13.246], [9.204, 9.403, 16.152], [8.621, 7.144, 12.801], [9.032, 4.124, 14.95], [10.417, 3.568, 13.13], [2.316, 1.987, 17.083], [0.428, 0.553, 13.96], [0.812, 6.697, 12.216], [5.236, 4.303, 14.688], [5.3, 7.779, 16.143], [7.508, 1.065, 16.368], [0.07, 7.586, 10.576], [10.273, 5.564, 15.621], [6.135, 2.658, 13.853], [4.354, 1.679, 12.84]]}, "structure_after_r2SCAN": {"cell_angstrom": [10.5, 10.5, 29.0], "elements": "O O O O Si O Si O O O O O Si O O Si Si Si O Si Si O O O Si O Si O O Si O O O Si O O O O O Si Si O O Si O O O O O Si Si O O O O O O Si Si O Si O O O Si Si O O Si O O Si O Hf Hf O O O O O O O O O O O O Hf O O Hf Hf O O O Hf Hf O O Hf O Hf Hf O Hf Hf Hf Hf O O Hf O Hf O O O O O O O O O O Hf O O O O Hf Hf Hf Hf O O O O Hf O Hf O O Hf O O O Sc O O O O Sc O O Sm O Sc Sc Sc O O O Sc O Sm", "tags": "01001111001000010100011011110001001000001110110010001011111100011010110121211222221112211222122211121112112111222212111121112122211212222221211111111111111111111111", "positions_angstrom": [[7.958, 3.794, 7.696], [6.273, 8.823, 10.106], [5.118, 6.359, 5.396], [9.864, 5.05, 6.145], [2.942, 9.634, 9.665], [0.845, 2.841, 9.854], [2.215, 2.881, 15.671], [9.457, 9.257, 14.01], [9.252, 0.925, 7.847], [0.346, 1.408, 5.714], [4.759, 5.732, 10.409], [6.62, 9.999, 7.71], [1.799, 3.466, 8.658], [5.679, 4.941, 7.484], [5.818, 0.955, 5.537], [3.04, 8.905, 12.75], [1.825, 1.175, 6.392], [6.783, 10.115, 10.977], [1.164, 7.209, 6.603], [4.845, 2.131, 6.087], [5.746, 4.946, 5.852], [6.387, 3.668, 9.777], [7.015, 5.08, 11.898], [1.703, 10.051, 6.397], [3.462, 4.764, 10.716], [5.599, 0.406, 11.695], [8.377, 5.942, 11.553], [2.183, 5.259, 11.457], [5.318, 7.782, 7.725], [0.31, 5.913, 7.177], [3.46, 8.271, 6.051], [1.332, 2.217, 14.505], [8.858, 8.914, 8.876], [5.643, 9.071, 8.659], [3.174, 8.868, 11.083], [2.117, 8.838, 8.476], [7.311, 4.863, 5.387], [4.976, 3.59, 5.335], [1.847, 2.175, 7.68], [2.095, 8.552, 6.877], [9.403, 7.492, 9.472], [1.776, 8.007, 13.115], [7.672, 0.553, 9.982], [9.296, 1.217, 6.218], [4.442, 8.447, 13.493], [3.189, 3.869, 9.384], [4.357, 10.012, 8.977], [9.771, 6.56, 8.202], [9.663, 5.01, 11.541], [6.4, 3.652, 8.168], [5.002, 7.804, 6.125], [8.697, 2.614, 5.642], [8.118, 6.718, 10.168], [8.28, 0.032, 5.668], [10.252, 0.315, 10.093], [3.646, 3.214, 14.951], [4.524, 3.774, 11.705], [8.967, 0.019, 9.152], [8.252, 8.534, 13.208], [5.455, 6.062, 13.952], [6.719, 10.214, 6.072], [3.318, 1.574, 5.814], [5.481, 2.404, 7.598], [0.963, 1.538, 12.06], [0.939, 1.317, 10.472], [8.514, 4.124, 6.199], [2.324, 0.597, 10.025], [6.064, 8.851, 5.448], [5.824, 4.608, 10.945], [7.853, 9.473, 11.996], [1.253, 4.799, 7.909], [5.511, 7.6, 14.389], [6.294, 2.234, 21.653], [8.65, 9.2, 19.379], [7.759, 2.232, 23.046], [0.373, 0.037, 15.92], [10.156, 4.01, 19.884], [1.041, 5.735, 21.656], [1.042, 9.239, 21.653], [1.044, 2.238, 21.663], [9.017, 9.248, 21.456], [3.805, 7.488, 23.412], [7.529, 7.526, 19.612], [10.023, 9.369, 17.943], [10.26, 7.503, 16.124], [6.611, 3.98, 23.475], [3.768, 9.249, 21.457], [0.979, 0.507, 17.823], [5.312, 2.176, 17.851], [3.804, 3.986, 23.423], [5.181, 7.483, 21.947], [7.764, 5.732, 23.045], [1.4, 4.212, 16.238], [1.366, 7.487, 23.465], [9.02, 2.236, 21.464], [5.175, 0.485, 21.945], [6.186, 4.144, 17.855], [4.987, 0.492, 19.858], [0.637, 5.426, 13.813], [10.425, 0.488, 21.948], [2.499, 0.674, 19.284], [6.002, 7.509, 17.843], [3.644, 9.433, 19.315], [6.617, 7.483, 23.471], [3.63, 5.562, 19.354], [6.378, 0.407, 17.717], [7.764, 9.236, 23.042], [3.828, 2.188, 19.277], [7.72, 0.62, 19.176], [4.959, 9.457, 17.835], [2.514, 5.735, 23.042], [6.291, 9.234, 21.657], [2.512, 2.236, 23.05], [9.051, 3.987, 23.419], [2.567, 3.767, 19.285], [1.36, 0.485, 23.474], [9.256, 1.547, 13.705], [4.779, 5.606, 17.743], [2.064, 8.977, 18.138], [7.0, 8.329, 14.228], [9.051, 0.484, 23.42], [10.104, 7.478, 19.727], [5.038, 3.978, 19.802], [8.68, 5.731, 19.285], [6.608, 0.485, 23.471], [1.975, 6.148, 18.494], [3.802, 0.488, 23.419], [1.363, 3.989, 23.477], [10.429, 7.488, 21.943], [9.082, 2.212, 19.407], [0.633, 7.533, 17.928], [10.428, 3.984, 21.951], [7.302, 5.898, 17.764], [9.018, 5.738, 21.459], [9.056, 7.489, 23.412], [3.771, 5.733, 21.459], [2.512, 9.24, 23.04], [3.768, 2.24, 21.465], [5.176, 3.981, 21.95], [10.018, 5.598, 17.795], [6.292, 5.731, 21.66], [7.843, 2.373, 14.803], [4.611, 7.499, 19.628], [7.763, 3.756, 19.062], [7.497, 9.028, 17.524], [0.923, 4.131, 18.212], [10.234, 0.491, 19.839], [10.36, 2.253, 17.897], [6.567, 3.773, 15.981], [2.75, -0.073, 13.291], [9.238, 9.289, 16.01], [8.7, 7.031, 12.753], [9.056, 3.983, 14.826], [10.454, 3.441, 12.935], [2.393, 1.908, 17.006], [0.542, 0.42, 13.873], [0.81, 6.594, 12.128], [5.308, 4.213, 14.498], [5.364, 7.648, 16.004], [7.554, 0.927, 16.207], [0.063, 7.602, 10.56], [10.275, 5.434, 15.48], [6.189, 2.565, 13.689], [4.228, 1.59, 12.779]]}, "notes_on_the_results": {"known_limit": "Where our DFT code holds a lanthanide's 4f shell in the core, it uses pslibrary's PAW files with an added f projector. That projector was set by agreement with VASP, so a repeat in VASP isn't wholly independent. "}, "run_times": ["melt and quench of 2 cells with the learned potential PET-MAD, 64 runs (164 atoms): 2,531 to 5,647 s each on 4 vCPUs (AMD EPYC, Intel Xeon).", "r²SCAN relaxation in our DFT code, 128 runs (164 atoms): 131 to 772 s each on 16 vCPUs (AMD EPYC, Intel Xeon).", "HSE06 single point in our DFT code, 4 runs (164 atoms): 539 to 1,003 s each on 16 vCPUs (AMD EPYC, Intel Xeon)."]}